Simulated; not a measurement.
{"formula": "CsCrTeO6", "space_group": "P312", "property": "band gap", "method": {"name": "HSE06, without phonons or spin–orbit coupling, but for the values that name the coupling", "program": "dft", "known_error": "In our tests on 44 magnetic insulators of 3d metals, HSE06 missed the measured gap, mostly an edge of absorption, by 0.7 eV on average, and was usually too wide."}, "notes": ["Whether the gap is direct is judged in the zone of the magnetic cell, which is twice as large as the crystal's primitive cell and folds its bands.", "Excitations within a partly filled d shell can absorb light far below this gap.", "That is with the moments along c, and is only an estimate, since a magnet's band edges may be other states in the two methods.", "The remaining notes are on the crystal's structure and ground state.", "r²SCAN can choose the wrong magnetic order, or give one to a crystal that really has none."], "structure": {"cell": {"a": 5.116, "c": 6.72}, "sites": [["Cs", "1a", 0, 0, 0], ["Cr", "1d", "1/3", "2/3", 0.5], ["Te", "1f", "2/3", "1/3", 0.5], ["O", "6l", 0.0101, 0.4114, 0.6629]], "relaxed_in": "r²SCAN", "starting_structure": "a calculated one from the Alexandria database"}, "values": {"band_gap_eV": 2.67, "gap_type": "indirect", "least_direct_gap_eV": 2.73, "band_gap_with_spin_orbit_eV": 2.66}, "ground_state": {"method": "r²SCAN", "program": "dft", "energy_above_hull_meV_per_atom": 103, "band_gap_eV": 0.98, "band_gap_with_spin_orbit_eV": 0.97, "magnetic_order": "antiferromagnetic"}, "notes_on_the_results": {"notes": ["The gap with spin–orbit coupling is HSE06's, less the 0.01 eV that the coupling takes from the gap in r²SCAN on this structure."]}, "run_times": {"this_property": ["HSE06 single point with band energies (18 atoms, 30 k-points, bands at 6 k-points, spin-polarised): 2.3 min on 16 vCPUs (Intel Xeon)."]}}